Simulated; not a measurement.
{"title": "First ligand exchange, on amorphous SiO₂ with 4.1 OH per nm²: SiHMe₃ binds at O–H and loses H as H₂", "sort": "first ligand exchange", "process": "Steps of this sort occur in a precursor's half-cycle of atomic layer deposition. These molecules and this surface are one of many combinations that were calculated for comparison, and need not be a working process.", "equation": "O–H* + SiHMe₃ → O–SiMe₃* + H₂", "notation": "A star marks what is bound to the surface. Me is methyl.", "surface": "amorphous SiO₂ with 4.1 OH per nm²", "molecules": ["SiHMe₃, trimethylsilane", "H₂, hydrogen"], "series": [{"series": "on several surfaces: SiHMe₃ binds at X–H and loses H as H₂", "what_changes": "the surface", "here": "amorphous SiO₂ with 4.1 OH per nm²"}, {"series": "on amorphous SiO₂ with 4.1 OH per nm²: SiMe₃L binds at O–H and loses L as HL", "what_changes": "the ligand L", "here": "H"}, {"series": "on amorphous SiO₂ with 4.1 OH per nm²: a precursor of Si binds at O–H and loses H as H₂", "what_changes": "the rest of the precursor", "here": "SiHMe₃"}, {"series": "on amorphous SiO₂ with 4.1 OH per nm²: SiHMe₃ binds at O–H and loses L as HL", "what_changes": "which ligand L reacts", "here": "H"}], "method": {"slab": "The slab was cut from a glass that the learned potential PET-MAD-S 1.6 quenched from the melt, and that r²SCAN+rVV10 relaxed to zero stress. Its lower part is held, and the cut bonds there are capped with H or OH. That potential chose which silanols to condense, and annealed the top, and r²SCAN+rVV10 then chose among several forms. This is one patch of 1.5 nm² of one glass, whose sites differ from each other and from other patches'. It has strained small rings, and hollows about 5 Å deep. For this record DFT relaxed all but the 34 held atoms of the slab's 101 (Si₂₉H₁₂O₆₀), in a periodic cell of 12.05 by 12.04 Å at 91° (1.45 nm²) that is 27.5 Å high. Any DFT that went into making the slab beforehand, as for its lattice constants, was done in our DFT code, another plane-wave PAW code.", "dft": "Plane-wave PAW DFT in VASP 6.6.1, with a cutoff of 500 eV, the Γ point alone, Gaussian smearing of 0.01 eV and a dipole correction. Each gas is one molecule in a box, at the same cutoff. The PAW datasets are VASP's C_GW_new, H_GW, O_GW_new and Si, whose projectors are applied in real space on slabs. Structures were converged on r²SCAN+rVV10's own forces, to 0.03 eV/Å unless a doubt says otherwise, by our optimiser, in which a learned potential only chooses the next point. Each energy is then a single point from a fresh start, with its total moment held at a whole number. Where a closed shell on a slab had orbitals that polarise easily, or a narrow gap, a start with opposed moments was tried too, and a triplet if that won, if the gap was narrow or, in r²SCAN+rVV10, if one atom had filled and empty levels close together. A molecule with a small gap was tried at other total moments. Other methods began from r²SCAN+rVV10's moments, and on a slab kept an open shell's total. The lowest state is given, and that search can miss a lower one. The values in HSE06-D3(BJ), rev-vdW-DF2 and RPBE are such single points on r²SCAN+rVV10's structures, and not those methods' own minima or saddles. RPBE has no dispersion term, so can put a state that dispersion binds, as it does a large adsorbed molecule, far too high. Short launches in RPBE start each run, seed its spins, and print the charges of r²SCAN+rVV10's orbitals, which they then hold still. Their energies and forces, of which VASP can warn, aren't used.", "search": "Paths were searched with the potential PET-MAD (PET-MAD-S 1.6, learned from r²SCAN without spin), with D3(BJ) added. From 7 choices of reacting atoms it relaxed 287 poses with the bonds half made, tried to climb from 34 of them to saddles, and drove the bonds from 20 other starts, and found 54 paths, repeats included. The choices were of these sorts: at an OH bonded to one Si, with that group's own hydrogen; at an OH bonded to one Si, whose proton is passed on by an OH bonded to one Si. A second learned potential made 192 further searches for saddles and relaxed 200 poses of the adsorbed gas. The path that is given began as the second potential's proposal. 10 of the lowest paths were then tried in DFT. The record gives one that runs downhill from the gas if there is one, and otherwise the lowest, preferring those without side reactions. Each saddle has a negative curvature in DFT, and was followed down on both sides. A lower path, or another reaction altogether, may exist. Any barrier between the gas and the path's start wasn't searched for in DFT.", "clusters": "A value “on a cluster” is the slab's in HSE06-D3(BJ), plus the named method's less HSE06-D3(BJ)'s on C3H14OSi2, which is cut from each structure around the reacting atoms, with H on its 3 cut bonds. A gas is its own cluster. Those runs are PySCF's, all-electron and scalar-relativistic (X2C), with density fitting and no counterpoise correction. The functionals are in x2c-TZVPPall with added diffuse functions, and the VV10 and rVV10 terms are evaluated on densities that were converged without them. CCSD(T) is on restricted Hartree–Fock orbitals in x2c-TZVPPall, with a frozen core, and without the empty natural orbitals that MP2 and HSE06 hardly fill. MP2 adds those orbitals and the step to x2c-QZVPPall with diffuse functions, without extrapolating. Whatever the cluster leaves out, such as most of a molecule's binding by dispersion, stays the hybrid's. As a test of the cut, the change from r²SCAN+rVV10 to HSE06-D3(BJ) in the barrier differs by 0.01 eV between cluster and slab, or 1% of that value. In six other cases, ωB97M-V's values on a cluster lay a mean 0.07 eV (6%) from its values on the whole slab in our DFT code, mostly binding more, and 0.19 eV (25%) for one adsorption.", "zero_point_terms": "They are harmonic, from the vibrations of 17 atoms at and around the reacting bonds, with all the others held. Each is for r²SCAN+rVV10's own states, and needn't suit a method whose value is between others. DFT's are from central differences of 0.03 Å, which soften the turning of an X–H, so that a free H₂'s or HF's reads up to about 200i cm⁻¹. "}, "known_errors": ["This sort of step missed our check against measurements. Against 4 measured apparent activation energies, of silanes with silica's OH and of water with Al–CH₃, with zero-point terms added, r²SCAN+rVV10 was off by 0.27 eV on average (31% of their mean size), and too low in 2. On the same structures the error was 0.26 eV (30%) in HSE06-D3(BJ), 0.28 eV (33%) in rev-vdW-DF2, 0.48 eV (56%) in RPBE. Of 5 differences over 0.3 eV between those cases, r²SCAN+rVV10 had the right sign in 3, and was off by 0.45 eV (55%) on average. One reference was measured in supercritical CO₂, and one is our slope through two measured rates. No barrier of a metal precursor, or on a nitride, was checked. As a rough test of energies, one molecule's ligand exchanges in r²SCAN+rVV10 released this share of a whole cycle's measured heat, which includes the film's condensation: 72% for Al₂O₃. These checks, and any counts of repeated searches, are from calculations in our DFT code, another code. On our DFT code's structures for 81 cases, VASP's barriers and energies differed from that code's by a mean 0.016 eV in r²SCAN+rVV10 (1.4% of their mean size), by 0.009 eV or less in HSE06-D3(BJ) and RPBE (under 1%), and by 0.031 eV in rev-vdW-DF2 (3%). In the 38 quickest of 64 cases that were repeated whole, r²SCAN+rVV10's values differed by a median 0.013 eV (1%). But three of those searches ended with another path or site, and had values up to fourfold, or 1.5 eV, apart.", "In 97 random steps of this kind, searched with one potential, a second search with twice the tries found a path more than 0.1 eV lower, or one with no barrier, in 16, where barriers averaged 0.9 eV. Three slower ones hadn't ended, and neither search can find a mechanism that wasn't among its routes.", "In our DFT code, a finer k-mesh moved barriers and reaction energies by under 0.01 eV on average (under 1%), and by 0.17 eV at most.", "Energies are electronic ones, extrapolated to no smearing, with no zero-point, thermal or entropy terms and no spin–orbit coupling. They hold for this slab and coverage, and the slab's size wasn't varied for this case."], "doubts": ["Some of these results are doubtful; see the notes after them."], "reacting_bonds": {"site_and_mechanism": "at an OH bonded to one Si, with that group's own hydrogen", "bonds_to_form": ["H101–H103", "Si102–O100"], "bonds_to_break": ["O100–H101", "Si102–H103"]}, "outcome": "One saddle was found on the path.", "values": [{"quantity": "barrier", "definition": "The energy of the saddle less that of the adsorbed complex. The path itself starts 0.06 eV above the latter, and no barrier between those two was calculated.", "eV": {"r²SCAN+rVV10": 1.66, "CCSD(T) on a cluster": 1.9, "HSE06-D3(BJ)": 1.8, "rev-vdW-DF2": 1.58, "RPBE": 1.71, "ωB97M-V on a cluster": 1.81}, "agreement": "The slab's 3 methods with dispersion span 0.22 eV, or 13% of r²SCAN+rVV10's value.", "zero_point_term_to_add_eV": {"r²SCAN+rVV10": -0.06}}, {"quantity": "saddle's energy from the gas", "definition": "The energy of the saddle less that of the reactants apart. It's negative where the saddle lies below the gas's level.", "eV": {"r²SCAN+rVV10": 1.0, "CCSD(T) on a cluster": 1.15, "HSE06-D3(BJ)": 1.01, "rev-vdW-DF2": 0.91, "RPBE": 1.86, "ωB97M-V on a cluster": 1.05}, "agreement": "The slab's 3 methods with dispersion agree on the sign, and span 0.10 eV, or 10% of r²SCAN+rVV10's value. RPBE, without dispersion, has the same sign as r²SCAN+rVV10.", "zero_point_term_to_add_eV": {"r²SCAN+rVV10": -0.05}}, {"quantity": "reverse barrier", "definition": "The energy of the saddle less that of the path's end.", "eV": {"r²SCAN+rVV10": 2.22, "CCSD(T) on a cluster": 2.41, "HSE06-D3(BJ)": 2.18, "rev-vdW-DF2": 2.04, "RPBE": 2.06, "ωB97M-V on a cluster": 2.31}, "agreement": "The slab's 3 methods with dispersion span 0.18 eV, or 8% of r²SCAN+rVV10's value.", "zero_point_term_to_add_eV": {"r²SCAN+rVV10": 0.02}}, {"quantity": "largest rise", "definition": "Each method's own largest rise from one state to a later one, between the reactants and the products, among the states that it calculated. In r²SCAN+rVV10 it's from the adsorbed complex to the saddle.", "eV": {"r²SCAN+rVV10": 1.66, "CCSD(T) on a cluster": 1.9, "HSE06-D3(BJ)": 1.8, "rev-vdW-DF2": 1.58, "RPBE": 1.86, "ωB97M-V on a cluster": 1.81}, "agreement": "The slab's 3 methods with dispersion span 0.22 eV, or 13% of r²SCAN+rVV10's value.", "zero_point_term_to_add_eV": {"r²SCAN+rVV10": -0.06}}, {"quantity": "adsorption energy", "definition": "The energy of the adsorbed complex less that of the reactants apart. It's negative where the gas binds, before it reacts. Only places near the reacting sites were searched.", "eV": {"r²SCAN+rVV10": -0.66, "CCSD(T) on a cluster": -0.75, "HSE06-D3(BJ)": -0.79, "rev-vdW-DF2": -0.67, "RPBE": 0.14, "ωB97M-V on a cluster": -0.76}, "agreement": "The slab's 3 methods with dispersion agree on the sign, and span 0.13 eV, or 20% of r²SCAN+rVV10's value. RPBE, without dispersion, has the opposite sign to r²SCAN+rVV10.", "zero_point_term_to_add_eV": {"r²SCAN+rVV10": 0.02}}, {"quantity": "reaction energy", "definition": "The energy of the products apart less that of the reactants apart. It's negative where the step releases energy. The surface after was relaxed from this path's end, and may not be in its lowest form.", "eV": {"r²SCAN+rVV10": -1.38, "CCSD(T) on a cluster": -1.44, "HSE06-D3(BJ)": -1.34, "rev-vdW-DF2": -1.32, "RPBE": -0.65, "ωB97M-V on a cluster": -1.42}, "agreement": "The slab's 3 methods with dispersion agree on the sign, and span 0.06 eV, or 4% of r²SCAN+rVV10's value. RPBE, without dispersion, has the same sign as r²SCAN+rVV10.", "zero_point_term_to_add_eV": {"r²SCAN+rVV10": -0.2}}, {"quantity": "reaction energy before anything leaves", "definition": "The energy of the path's end less that of the reactants apart.", "eV": {"r²SCAN+rVV10": -1.22, "CCSD(T) on a cluster": -1.26, "HSE06-D3(BJ)": -1.17, "rev-vdW-DF2": -1.12, "RPBE": -0.2, "ωB97M-V on a cluster": -1.25}, "agreement": "The slab's 3 methods with dispersion agree on the sign, and span 0.10 eV, or 8% of r²SCAN+rVV10's value. RPBE, without dispersion, has the same sign as r²SCAN+rVV10.", "zero_point_term_to_add_eV": {"r²SCAN+rVV10": -0.06}}, {"quantity": "desorption energy of what leaves", "definition": "The energy of the products apart less that of the path's end. It includes the surface's relaxation afterwards, and no barrier to it was searched for.", "eV": {"r²SCAN+rVV10": -0.16, "CCSD(T) on a cluster": -0.17, "HSE06-D3(BJ)": -0.17, "rev-vdW-DF2": -0.2, "RPBE": -0.45, "ωB97M-V on a cluster": -0.16}, "agreement": "The slab's 3 methods with dispersion agree on the sign, and span 0.04 eV, or 25% of r²SCAN+rVV10's value. RPBE, without dispersion, has the same sign as r²SCAN+rVV10.", "zero_point_term_to_add_eV": {"r²SCAN+rVV10": -0.13}}], "rate_constants": {"about": "log₁₀ of rates in s⁻¹ over one saddle at one site, by harmonic transition-state theory. Each takes its method's energies, and r²SCAN+rVV10's quantum vibrations of the atoms that the zero-point terms cover, with those under 50 cm⁻¹ raised to that. The spread is that of the methods with dispersion. It isn't the whole error, since tunnelling, other paths, anharmonic motion and the other atoms' entropy are left out. None is given where a barrier is too low for the theory, or from a molecule that the method binds by under 3kT. They haven't been checked against measurements, and aren't rates of growth or etching.", "tables": [{"of": "From the gas over the saddle. It's for a free site and an ideal gas at 1 Torr, and holds while adsorbed molecules mostly desorb again. None is given where they would mostly fill the site.", "rates": [{"celsius": 100, "log10_per_second": {"r²SCAN+rVV10": -12.5, "CCSD(T) on a cluster": -14.5, "HSE06-D3(BJ)": -12.7, "rev-vdW-DF2": -11.3, "RPBE": -24.1, "ωB97M-V on a cluster": -13.2}, "spread_in_decades": 3.2}, {"celsius": 200, "log10_per_second": {"r²SCAN+rVV10": -9.7, "CCSD(T) on a cluster": -11.2, "HSE06-D3(BJ)": -9.8, "rev-vdW-DF2": -8.8, "RPBE": -18.8, "ωB97M-V on a cluster": -10.2}, "spread_in_decades": 2.4}, {"celsius": 300, "log10_per_second": {"r²SCAN+rVV10": -7.8, "CCSD(T) on a cluster": -9.1, "HSE06-D3(BJ)": -7.9, "rev-vdW-DF2": -7.0, "RPBE": -15.3, "ωB97M-V on a cluster": -8.3}, "spread_in_decades": 2.1}, {"celsius": 400, "log10_per_second": {"r²SCAN+rVV10": -6.5, "CCSD(T) on a cluster": -7.5, "HSE06-D3(BJ)": -6.5, "rev-vdW-DF2": -5.8, "RPBE": -12.9, "ωB97M-V on a cluster": -6.8}, "spread_in_decades": 1.7}]}, {"of": "From the adsorbed complex over the saddle. The molecule can desorb instead, so this doesn't rank gases by how readily they react.", "rates": [{"celsius": 100, "log10_per_second": {"r²SCAN+rVV10": -9.8, "CCSD(T) on a cluster": -13.0, "HSE06-D3(BJ)": -11.7, "rev-vdW-DF2": -8.7, "RPBE": null, "ωB97M-V on a cluster": -11.8}, "spread_in_decades": 4.3}, {"celsius": 200, "log10_per_second": {"r²SCAN+rVV10": -5.2, "CCSD(T) on a cluster": -7.8, "HSE06-D3(BJ)": -6.7, "rev-vdW-DF2": -4.4, "RPBE": null, "ωB97M-V on a cluster": -6.9}, "spread_in_decades": 3.4}, {"celsius": 300, "log10_per_second": {"r²SCAN+rVV10": -2.3, "CCSD(T) on a cluster": -4.4, "HSE06-D3(BJ)": -3.5, "rev-vdW-DF2": -1.6, "RPBE": null, "ωB97M-V on a cluster": -3.6}, "spread_in_decades": 2.8}, {"celsius": 400, "log10_per_second": {"r²SCAN+rVV10": -0.2, "CCSD(T) on a cluster": -2.0, "HSE06-D3(BJ)": -1.3, "rev-vdW-DF2": 0.4, "RPBE": null, "ωB97M-V on a cluster": -1.4}, "spread_in_decades": 2.4}]}]}, "notes": ["A separate search over sites and conformers found no product of this equation alone that lies more than 0.05 eV below this path's.", "HSE06-D3(BJ)'s exact exchange is on VASP's coarser grid (PRECFOCK = Fast). "], "states": {"about": "All of these are r²SCAN+rVV10's, unless a key names another method. An atom's number is its place in the cell, and a bonded neighbour is any atom within about 1.3 times the sum of the covalent radii, which at a saddle can be a mere contact. Energies count from the surface before the step, with any arriving gas far away. An imaginary wavenumber is from DFT's curvature along a direction that the optimiser's model gave, so its size is roughly a lower limit. Stiff vibrations are the harmonic ones above 1300 cm⁻¹, of the atoms around the reacting bonds alone. A slab's gap and edges are those of the whole thin slab at its k-points, surface states and underside included, so they aren't the material's own. Where a molecule has no bound empty level, its LUMO is a state of its box. The dipole is the whole cell's, and is positive where its positive end is on top. Bader's charges are from VASP's smooth valence density, in basins that critic2 found, and in tests lay up to 0.23 e from those of our DFT code (about 6% of Si's, and 10% of H's). ", "in_order": [{"state": "the surface before the step", "is": "a minimum", "lengths_Å": {"O100–H101": 0.96}, "stiff_vibrations_per_cm": [3838], "bonded_neighbours_Å": {"O100": "H101 0.96, Si79 1.63", "H101": "O100 0.96"}, "bader_charges_e": {"O100": -1.49, "H101": 0.7}, "gap_eV": {"r²SCAN+rVV10": 6.2, "HSE06-D3(BJ)": 7.32}, "band_edges_from_the_vacuum_eV": {"r²SCAN+rVV10": {"highest_filled": -8.14, "lowest_empty": -1.94}, "HSE06-D3(BJ)": {"highest_filled": -9.09, "lowest_empty": -1.78}}, "dipole_e_Å": -0.5}, {"state": "the arriving gas", "is": "a molecule of SiC₃H₁₀", "lengths_Å": {"Si102–H103": 1.49}, "bonded_neighbours_Å": {"Si102": "H103 1.49, C108 1.87, C112 1.87, C104 1.87", "H103": "Si102 1.49"}, "bader_charges_e": {"Si102": 2.76, "H103": -0.69}, "homo_lumo_gap_eV": {"r²SCAN+rVV10": 7.34, "HSE06-D3(BJ)": 7.67}}, {"state": "the adsorbed complex", "is": "a minimum off the path, the lowest that was found with the gas whole, which may lie at another site", "energy_eV": -0.66, "lengths_Å": {"Si102–H103": 1.51, "H103–H101": 1.96, "H110–O53": 2.52}, "bonded_neighbours_Å": {"O53": "Si41 1.64, Si52 1.64", "H101": "O100 0.97", "Si102": "H103 1.51, C108 1.86, C112 1.86, C104 1.87", "H103": "Si102 1.51", "H110": "C108 1.09"}, "bader_charges_e": {"O53": -1.63, "H101": 0.67, "Si102": 2.75, "H103": -0.69, "H110": 0.01, "sum over the atoms from the gas": 0.03}, "gap_eV": {"r²SCAN+rVV10": 5.71, "HSE06-D3(BJ)": 6.53}, "dipole_e_Å": -0.45}, {"state": "the path's start", "is": "a minimum", "energy_eV": -0.59, "lengths_Å": {"H101–H103": 1.61, "Si102–O100": 3.55, "O100–H101": 0.98, "Si102–H103": 1.51}}, {"state": "the saddle", "is": "a saddle", "energy_eV": 1.0, "lengths_Å": {"H101–H103": 0.83, "Si102–O100": 2.33, "O100–H101": 1.56, "Si102–H103": 1.79}, "angles_deg": {"O100–H101–H103": 160, "Si102–H103–H101": 80, "H101–O100–Si102": 52, "H103–Si102–O100": 68}, "imaginary_wavenumber_per_cm": 505, "bonded_neighbours_Å": {"O100": "Si79 1.60", "H101": "H103 0.83, Si102 1.84", "Si102": "H103 1.79, H101 1.84, C104 1.85, C108 1.85, C112 1.87", "H103": "H101 0.83, Si102 1.79"}, "bader_charges_e": {"O100": -1.51, "H101": 0.23, "Si102": 2.77, "H103": -0.28}, "gap_eV": {"r²SCAN+rVV10": 5.61, "HSE06-D3(BJ)": 6.5}, "dipole_e_Å": -0.21}, {"state": "the path's end", "is": "a minimum", "energy_eV": -1.22, "lengths_Å": {"H101–H103": 0.74, "Si102–O100": 1.69, "O100–H101": 2.48, "Si102–H103": 3.27}, "bonded_neighbours_Å": {"O100": "Si79 1.61, Si102 1.69", "H101": "H103 0.74", "Si102": "O100 1.69, C104 1.86, C112 1.86, C108 1.86", "H103": "H101 0.74"}, "bader_charges_e": {"O100": -1.64, "H101": 0.0, "Si102": 2.89, "H103": 0.01}, "gap_eV": {"r²SCAN+rVV10": 5.74, "HSE06-D3(BJ)": 6.6}, "dipole_e_Å": -0.42}, {"state": "the surface after the step", "is": "a minimum", "lengths_Å": {"Si102–O100": 1.68}, "bonded_neighbours_Å": {"O100": "Si79 1.61, Si102 1.68", "Si102": "O100 1.68, C112 1.85, C108 1.86, C104 1.86"}, "bader_charges_e": {"O100": -1.64, "Si102": 2.89}, "gap_eV": {"r²SCAN+rVV10": 5.85, "HSE06-D3(BJ)": 6.71}, "band_edges_from_the_vacuum_eV": {"r²SCAN+rVV10": {"highest_filled": -7.49, "lowest_empty": -1.64}, "HSE06-D3(BJ)": {"highest_filled": -8.15, "lowest_empty": -1.44}}, "dipole_e_Å": -0.28}, {"state": "the leaving gas", "is": "a molecule of H₂", "lengths_Å": {"H101–H103": 0.74}, "stiff_vibrations_per_cm": [4374], "bonded_neighbours_Å": {"H101": "H103 0.74", "H103": "H101 0.74"}, "bader_charges_e": {"H101": -0.03, "H103": 0.03}, "homo_lumo_gap_eV": {"r²SCAN+rVV10": 10.86, "HSE06-D3(BJ)": 11.46}}]}, "structures": {"about": "Positions in Å of the reacting groups and the atoms that hold them, with the vacuum along +z. The slab is periodic in its plane, so two bonded atoms may be printed a cell apart. The minima and saddles are r²SCAN+rVV10's.", "the path's start": "Si79 11.20 6.58 14.82; O100 11.11 5.28 15.80; H101 11.77 4.58 15.68; Si102 14.11 3.44 16.20; H103 12.95 3.57 15.24; C104 13.38 3.28 17.91; H105 12.77 4.15 18.17; H106 14.18 3.21 18.66; H107 12.76 2.39 18.00; C108 15.15 4.97 16.05; H109 16.02 4.91 16.72; H110 14.60 5.88 16.31; H111 15.54 5.10 15.03; C112 15.06 1.91 15.70; H113 15.90 1.75 16.38; H114 14.42 1.02 15.73; H115 15.46 2.01 14.69", "the saddle": "Si79 11.21 6.56 14.85; O100 11.23 5.26 15.77; H101 11.81 3.98 15.08; Si102 12.93 3.86 16.54; H103 12.28 3.30 14.96; C104 11.74 3.42 17.87; H105 11.35 4.31 18.36; H106 12.23 2.77 18.61; H107 10.89 2.86 17.46; C108 13.97 5.38 16.71; H109 14.81 5.12 17.36; H110 13.43 6.22 17.13; H111 14.40 5.69 15.75; C112 14.12 2.47 16.16; H113 14.79 2.34 17.01; H114 13.61 1.52 15.98; H115 14.74 2.70 15.29", "the path's end": "Si79 11.22 6.67 14.89; O100 11.31 5.47 15.96; H101 10.28 3.27 15.49; Si102 12.47 4.75 16.94; H103 9.90 2.93 16.03; C104 11.55 4.00 18.37; H105 10.89 4.73 18.84; H106 12.25 3.65 19.13; H107 10.95 3.14 18.06; C108 13.66 6.05 17.53; H109 14.35 5.61 18.25; H110 13.15 6.89 18.02; H111 14.26 6.45 16.71; C112 13.37 3.47 15.94; H113 14.05 2.90 16.57; H114 12.69 2.76 15.47; H115 13.98 3.93 15.15"}, "notes_on_the_results": {"doubts": ["The products apart lie below the path's end, so the surface or the molecule has rearranged, and the desorption energy is no plain binding energy."]}, "run_times": ["search for the step's paths with the learned potential PET-MAD and D3(BJ) (115 atoms): 5,489 s on 16 vCPUs (AMD EPYC).", "first guesses at the step's saddles with the learned potential PET-MAD and D3(BJ) (115 atoms): 511 s on 16 vCPUs (AMD EPYC).", "searches for saddles and their ends with a learned potential, and not DFT, 3 runs (115 atoms): 47 to 146 s each on one shared H100.", "relaxations with a learned potential, and not DFT, 2 runs (113 to 115 atoms): 26 to 46 s each on one shared H100.", "checks of the proposed structures with the learned potential PET-MAD and D3(BJ), 2 runs (115 atoms): 79 to 156 s each on 8 vCPUs (AMD EPYC, Intel Xeon).", "search for the lowest product with the learned potential PET-MAD and D3(BJ) (115 atoms): 657 s on 16 vCPUs (AMD EPYC).", "single points of a molecule or a capped cluster in HSE06-D3(BJ), ωB97M-V, r²SCAN+rVV10, in a triple-zeta basis, in PySCF, 7 runs (2 to 20 atoms): 5 to 150 s each on 8 vCPUs (AMD EPYC, Intel Xeon).", "CCSD(T) of a molecule or a capped cluster in a triple-zeta basis, with MP2 in a quadruple-zeta one, in PySCF, 7 runs (2 to 20 atoms): 7 to 285 s each on 8 vCPUs (AMD EPYC, Intel Xeon)."]}